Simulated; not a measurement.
{"film": "amorphous In–Ga–Zn oxide (In:Ga:Zn = 1:3:2)", "defect": "an oxygen vacancy", "method": "Plane-wave PAW DFT in VASP 6.6.1, with the potentials In_d, Ga_d_GW, Zn, O and H, at 450 eV, in a periodic amorphous cell of about 72 metal atoms, made self-consistent at the one k-point (¼, ¼, ¼). Each run begins with a rough one in PBEsol, which in a charged cell gives a BRMIX warning, as it starts from neutral atoms. Every run is a single point at a structure that r²SCAN relaxed in our DFT code, in a cell that a learned potential had quenched. A defect's structure is a minimum from a search about one site. It needn't be the lowest there, nor its charge the stable one. The cell has one defect for about 100 O, and a uniform background cancels any charge. Its O are matched to the perfect film's by the least movement, which also names any vacant site, and a distance from the defect is from the nearest of that site and its H. The O K edge is the absorption of X-rays by one O's 1s electron, in the dipole approximation, as the mean of three polarisations. The cell is made self-consistent, without spin, with a whole 1s electron or half of one taken from that O and from the cell, in the meta-GGA r²SCAN or LAK. With that density held, the empty levels are found at four special k-points. A line's energy is its level, plus the cost in total energy of the whole hole in the same functional, plus one constant for each method, which puts crystalline ZnO's highest peak at 537.6 eV, the median of seven published spectra, which span 1.1 eV. Lines are Gaussians, 1 eV wide at half height, and there are no vibrations or excitations of a second electron. Everything is for 528 to 548 eV. The edge is where the cross-section first reaches 0.25 Mb, the mean energy is weighted by it, and a peak is a maximum that stands out by 3% of the highest. An initial-state shift is the depth of r²SCAN's 1s level with no hole, less the mean in the perfect cell. For that, the levels of the half of the atoms that lie furthest from the defect are aligned with the perfect cell's. The O is the hydroxyl's, or at a vacancy the one within 4 Å whose level the vacancy changes most, up or down. It's compared with the O at the same site of the perfect film. A film's spectrum would be the mean over all its O. The initial-state shifts aren't corrected for the charged defect's periodic images or background. In, Ga and Zn count as bonded to O within 2.65, 2.35 and 2.5 Å, and to H within 2.45, 2.2 and 2.25, and H to O within 1.3.", "film's_making": "The film is modelled by 8 cubic, periodic and stoichiometric cells of 168 atoms, with no surface and no hydrogen of their own. A learned potential cooled each from a melt, at 10 K/ps from 1,900 to 700 K, at no pressure. r²SCAN relaxed the cells to zero pressure, though a cube keeps a shear stress of about 1 GPa, and aged them: it put a vacancy (neutral, and +2) or a proton at each O, or a hydride beside each metal atom, relaxed, undid that and relaxed again, and kept any form that was over 0.04 eV lower with no O–O or metal–metal bond. A wider search can still find lower ones. A sputtered or ALD film isn't made so, and its structure may differ.", "known_errors": "At three sites in r²SCAN with a whole hole, a 3×3×3 mesh in place of the four k-points changed the cross-section by 1% on average, and moved the edge and peaks by at most 0.1 eV, though a faint peak can come or go. No larger cell was tried, and no second code has repeated a spectrum.", "lab_check": "Six measured peaks of crystalline β-Ga₂O₃, In₂O₃ and Mg(OH)₂ were compared with our nearest ones. On the scale that we had fixed beforehand, from the highest peaks of ZnO and MgO, r²SCAN's with a whole hole were 1.0 eV off on average, or 30% of the peaks' spacing, which misses our bar of 15%. That matched different peaks of MgO, so after seeing the spectra we set the scale here on ZnO alone. On it the miss is 0.5 eV (15%) with a whole hole in either functional, which is no fresh test. Half a hole does as well on the oxides, but gives no separate first peak in the hydroxide. The heights weren't checked, and we found no measured spectrum of a film like these or of a defect.", "series": "O K edges: oxygen vacancies in amorphous In–Ga–Zn oxide (In:Ga:Zn = 1:3:2)", "cell": {"name": "cell 2, site 142", "atoms_with_no_defect": "In12 Ga36 Zn24 O96", "side_Å": 12.81, "film's_density_g/cm³": 5.48}, "charge": "+2", "metals_about_the_vacant_site_in_the_perfect_film": "InGa2", "atoms_within_4_Å_of_the_defect_or_described_below,_by_their_numbers_in_this_cell,_xyz_in_Å": "the vacant site: 0.00 0.00 0.00; Ga 22: 1.66 1.29 0.52; O 155: 2.18 -0.10 -0.54; O 105: 0.11 2.30 0.17; In 11: -0.39 -0.22 -2.61; O 75: -2.41 -1.14 0.40; Ga 42: -1.81 -1.08 2.13; O 98: -1.30 0.65 2.64; O 81: 1.90 0.81 2.29; O 136: 0.48 1.71 -2.56; O 109: -2.24 0.84 -2.00; O 90: 1.84 -2.51 1.10; O 89: 1.24 -1.50 -2.70; Zn 67: -1.86 -2.55 -1.13; In 8: -1.19 2.70 1.79; Ga 12: 2.91 -1.84 -0.33; O 79: -0.63 -2.37 2.48; Ga 45: -0.11 3.15 -1.52; In 1: -3.49 0.63 -0.25; O 141: -0.37 -3.68 -0.38; Ga 16: 0.32 -3.50 1.38; O 143: 2.93 2.49 -0.17; O 128: -1.87 -1.70 -2.99; O 159: -3.04 2.28 1.04; Zn 56: 0.42 0.84 3.84", "about_this_form": ["The film doesn't go back once this defect is undone, so its changes include a lasting rearrangement."], "O": "atom 136", "is": "the most changed O within 4 Å", "neighbours_(and_how_many_O_each_metal_has)": "Ga at 1.85 Å (4 O), Ga at 1.88 Å (4 O), In at 2.12 Å (5 O)", "from_the_defect_Å": 3.12, "in_the_perfect_film": "Ga at 1.82 Å (4 O), Zn at 1.97 Å (4 O), In at 2.09 Å (5 O)", "moved_from_there_Å": 0.25, "initial-state_shift_in_r²SCAN_eV": 0.29, "of_which_the_change_from_the_perfect_film_eV": 0.55, "absorption_in_the_perfect_film": {"cross-section_in_Mb_at_every_0.5_eV_from_528_eV": {"r²SCAN, whole hole": "0.00 0.00 0.00 0.00 0.00 0.01 0.04 0.12 0.26 0.43 0.62 0.75 0.76 0.83 0.93 0.97 0.97 0.92 0.81 0.76 0.80 0.81 0.76 0.69 0.54 0.40 0.31 0.28 0.30 0.34 0.37 0.38 0.39 0.41 0.44 0.47 0.46 0.41 0.37 0.35 0.36", "r²SCAN, half a hole": "0.00 0.00 0.00 0.00 0.01 0.03 0.08 0.16 0.25 0.38 0.54 0.61 0.65 0.78 0.91 0.99 1.12 1.09 0.97 0.94 0.98 1.03 1.04 0.93 0.72 0.55 0.44 0.40 0.41 0.43 0.44 0.44 0.46 0.50 0.53 0.55 0.52 0.47 0.43 0.44 0.44", "LAK, whole hole": "0.00 0.00 0.00 0.00 0.00 0.01 0.05 0.13 0.27 0.43 0.61 0.73 0.74 0.82 0.92 0.96 0.97 0.92 0.78 0.73 0.77 0.77 0.73 0.66 0.52 0.38 0.30 0.27 0.29 0.33 0.35 0.36 0.37 0.39 0.41 0.45 0.46 0.42 0.38 0.36 0.37"}, "peaks_in_eV_(and_Mb)": {"r²SCAN, whole hole": "535.7 (0.97), 538.2 (0.81), 545.7 (0.47)", "r²SCAN, half a hole": "536.2 (1.13), 538.8 (1.04), 545.5 (0.55)", "LAK, whole hole": "536.0 (0.97), 538.2 (0.78), 545.8 (0.47)"}, "edge_eV": {"r²SCAN, whole hole": 531.96, "r²SCAN, half a hole": 531.99, "LAK, whole hole": 531.94}, "mean_energy_eV": {"r²SCAN, whole hole": 538.7, "r²SCAN, half a hole": 539.04, "LAK, whole hole": 538.68}}, "absorption_with_the_defect": {"cross-section_in_Mb_at_every_0.5_eV_from_528_eV": {"r²SCAN, whole hole": "0.00 0.00 0.00 0.00 0.00 0.00 0.03 0.09 0.18 0.33 0.48 0.67 0.85 0.91 0.95 0.96 0.84 0.83 0.92 0.91 0.80 0.73 0.82 0.90 0.71 0.46 0.35 0.32 0.30 0.31 0.33 0.38 0.42 0.44 0.45 0.42 0.39 0.37 0.36 0.36 0.37", "r²SCAN, half a hole": "0.00 0.00 0.00 0.00 0.00 0.02 0.06 0.14 0.24 0.31 0.41 0.58 0.70 0.79 0.92 0.94 0.88 0.92 1.07 1.08 0.92 0.93 1.15 1.22 0.93 0.63 0.50 0.42 0.39 0.40 0.43 0.46 0.49 0.53 0.52 0.49 0.47 0.45 0.43 0.43 0.43", "LAK, whole hole": "0.00 0.00 0.00 0.00 0.00 0.01 0.04 0.10 0.19 0.33 0.47 0.63 0.79 0.87 0.95 0.97 0.86 0.84 0.90 0.87 0.76 0.68 0.76 0.86 0.69 0.45 0.34 0.31 0.29 0.31 0.33 0.37 0.41 0.43 0.44 0.41 0.38 0.37 0.36 0.36 0.36"}, "peaks_in_eV_(and_Mb)": {"r²SCAN, whole hole": "535.3 (0.97), 537.2 (0.93), 539.4 (0.90), 544.9 (0.45)", "r²SCAN, half a hole": "535.3 (0.95), 537.3 (1.11), 539.3 (1.24), 544.7 (0.53)", "LAK, whole hole": "535.3 (0.98), 537.1 (0.90), 539.4 (0.86), 544.9 (0.44)"}, "edge_eV": {"r²SCAN, whole hole": 532.25, "r²SCAN, half a hole": 532.07, "LAK, whole hole": 532.22}, "mean_energy_eV": {"r²SCAN, whole hole": 538.8, "r²SCAN, half a hole": 539.16, "LAK, whole hole": 538.79}}, "change_from_the_perfect_film_eV": {"edge": {"r²SCAN, whole hole": 0.29, "r²SCAN, half a hole": 0.08, "LAK, whole hole": 0.28}, "mean energy": {"r²SCAN, whole hole": 0.1, "r²SCAN, half a hole": 0.12, "LAK, whole hole": 0.11}}, "run_times": ["r²SCAN ground state, with core levels and field gradients, in VASP, 2 runs (167 to 168 atoms): 660 to 742 s each on 16 vCPUs (AMD EPYC).", "r²SCAN single point with a core hole, and its absorption at that density, in VASP, 2 runs (167 to 168 atoms): 2,854 to 2,871 s each on 16 vCPUs (AMD EPYC).", "r²SCAN single point with half a core hole, and its absorption at that density, in VASP, 2 runs (167 to 168 atoms): 1,486 to 1,704 s each on 16 vCPUs (AMD EPYC, Intel Xeon).", "LAK single point with a core hole, and its absorption at that density, in VASP, 2 runs (167 to 168 atoms): 1,858 to 2,118 s each on 16 vCPUs (AMD EPYC).", "LAK ground state, with core levels and field gradients, in VASP, 2 runs (167 to 168 atoms): 594 to 820 s each on 16 vCPUs (AMD EPYC, Intel Xeon)."]}